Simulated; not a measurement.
{"formula": "NiRu3Al4", "space_group": "Pmmm", "property": "phonon-limited electrical resistivity", "method": {"name": "Harmonic phonons and their coupling to the electrons by linear response in r²SCAN, without spin–orbit coupling, and then the Boltzmann equation, whose result our own script scales to the converged plasma energy", "program": "dft", "known_error": "In our tests it gave 0.35 to 1.6 times the measured resistivities of 37 compounds, and typically 0.85 times."}, "notes": ["The mesh of phonons stands for a supercell 12 Å wide. The electrons' smearing of 0.4 eV, with which the phonons were calculated, can hide a weak charge-density wave. For the sums over the Fermi surface, the phonons and their coupling were interpolated onto a much denser mesh.", "The resistivity that is given without an axis is the inverse of the conductivity's mean over directions, the mean free path is a mean too, and the plasma energy a root mean square.", "Spin fluctuations are left out, and if they are strong here they would add to the resistivity.", "In our tests on 20 superconductors, λ in r²SCAN was typically 1.5 times the value inferred from experiment."], "values": {"resistivity_300K_microohm_cm": 9.3, "resistivity_by_axis_300K_microohm_cm": {"a": 11, "b": 7.7, "c": 10}, "resistivity_rise_300K_percent_per_K": 0.38, "resistivity_77K_microohm_cm": 1.1, "resistivity_of_8nm_wire_along_best_of_three_axes_300K_microohm_cm": 20, "current_weighted_mean_free_path_300K_nm": 14, "drude_lifetime_300K_fs": 18, "electronic_thermal_conductivity_by_wiedemann_franz_300K_W_per_m_K": 79, "plasma_energy_eV": 5.4, "plasma_energy_by_axis_eV": {"a": 5.3, "b": 5.8, "c": 5.0}, "root_mean_square_fermi_speed_1e6_m_per_s": 0.53, "states_of_both_spins_at_fermi_level_per_eV_per_atom": 0.51, "electron_phonon_coupling_lambda": 0.24, "transport_electron_phonon_coupling": 0.25, "phonon_energy_below_which_half_of_the_transport_coupling_lies_meV": 21, "phonon_energy_below_which_half_of_the_resistivity_at_77K_lies_meV": 19}, "structure": {"cell": {"a": 3.009, "b": 4.14, "c": 8.295}, "sites": [["Ni", "1a", 0, 0, 0], ["Ru", "1c", 0, 0, 0.5], ["Ru", "2r", 0, 0.5, 0.2397], ["Al", "1f", 0.5, 0.5, 0], ["Al", "1h", 0.5, 0.5, 0.5], ["Al", "2s", 0.5, 0, 0.25]], "relaxed_in": "r²SCAN", "starting_structure": "a calculated one from the Alexandria database"}, "ground_state": {"method": "r²SCAN", "program": "dft", "energy_above_hull_meV_per_atom": 6, "magnetic_order": "none"}, "notes_on_the_results": {"notes": ["In μΩ cm, the resistivity is 1207 times the transport coupling, λ_tr, over the square of the plasma energy in eV, times 0.92 for how fully 300 K excites the phonons, and times 0.94 for the rest: the current favours the states that scatter least, and the bands change within kT of the Fermi level. The rise with temperature and the value at 77 K are by Ziman's formula, which at 77 K lay 10 to 80% above the full Boltzmann equation in our tests.", "The wire is a square one along a, the best of three directions at right angles, whose walls scatter every electron diffusely. Wires in other directions may differ: in our two tests on cubic metals, they gave up to 7% more in NiAl, and about twice as much in ReO₃.", "The mean free path isn't scaled to the converged plasma energy, and its convergence with the mesh for the Fermi surface wasn't checked. With an eighth of the points on the mesh for the Fermi surface, the resistivity comes out within 1%, and the wire's differs by under 1%. The density of states on the mesh for the Fermi surface is 4% below the converged one, so λ is probably about as much too low. The figure that is given for the states at the Fermi level is the converged one, and not the mesh's. The phonons' own mesh wasn't refined. At q = (0, 0, 0.5), q = (0, 0.5, 0), q = (0, 0.5, 0.5), q = (0.5, 0, 0), q = (0.5, 0.5, 0) and q = (0.5, 0.5, 0.5) in the reciprocal axes of the cell that is given, where a distortion would double the primitive cell, the phonons are merely interpolated, so an instability there could be missed."]}, "run_times": {"this_property": ["r²SCAN single point, 2 runs (8 atoms): 4 s (80 k-points) and 9 s (840 k-points) on 4 vCPUs (Intel Xeon 6975P-C).", "r²SCAN relaxation (8 atoms, 378 k-points, 3 steps): 13 s on 4 vCPUs (Intel Xeon 6975P-C).", "r²SCAN DFPT electron–phonon coupling with its ground state, Boltzmann resistivity and Eliashberg equations (8 atoms, 486 k-points, 18-point q-mesh, 9,216-point fine k- and q-mesh): 20 min on 60 vCPUs (AMD EPYC).", "Together these used 20 vCPU-hours."]}}